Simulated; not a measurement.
{"what": "Modifying a surface, as before an etch: added O, on bare VN(100)", "coverage": "2 O atoms in the cell, which is 3.0 per nm², or 1/4 for each (1×1) cell of the unreconstructed face", "series": "The coverage changes, through 1, 2, 4, 6, 8, 12 and 16 in the cell.", "method": "Plane-wave PAW DFT in our DFT code, with a smooth cutoff centred on 570 eV, a shifted 4×4 mesh, a dipole correction, and Gaussian smearing of 0.2 eV, extrapolated to zero. Slabs and gases were relaxed in r²SCAN+rVV10. RPBE and rev-vdW-DF2 are single points on the r²SCAN+rVV10 structures and lattice, and of those only rev-vdW-DF2 has dispersion. The cell keeps the untreated lattice, so a modified layer can be strained. Energies have no zero-point, thermal or spin–orbit terms, and none is a barrier. Each slab's energy had a search for lower electronic states, spin-polarised ones included. Each gas is the lowest of a few shapes, in each functional's own lowest spin, which needn't be the measured ground state.", "starting_surface": "V₃₂N₃₂, over 67.0 Å². The slab was cut from the bulk crystal, with 4 atomic layers. The lowest 2 are held at the bulk's places.", "search": "Basin hopping with short anneals, on the learned potentials PET-MAD-XS and PET-MAD-S (1.6), which have no spin, tried 4,425 structures, with the added atoms on the surface, in its bonds and beneath it. The lowest structures on like materials were also tried here, first on a learned potential. The surface's own atoms could move, but none was added or lost. A structure didn't count if a molecule had come off, if two like added atoms had bonded, if one lay among the held atoms, or if it stood over 6 Å above the starting top. DFT calculated 4 of them and relaxed 3, with PET-MAD-S choosing the optimiser's steps. The lowest in this cell needn't be the real surface's form, nor one that it can reach.", "known_errors": "This surface's values haven't been checked against measurements. On elemental metals, r²SCAN+rVV10 overbound 14 measured adatoms by a mean 12% of their bonds (0.41 eV), and RPBE erred by 5%. Against nine measured enthalpies of reactions among main-group gases, the bare electronic energies were off by a mean 2% (0.16 eV) in r²SCAN+rVV10, 8% in RPBE, 5% in rev-vdW-DF2 and 2% in HSE06. Against four of tungsten's fluorides, which also lack spin–orbit coupling, r²SCAN+rVV10 overbound by a mean 7% (0.9 eV). Removal energies haven't been checked against measurements, and aren't etch rates. They can jump by several eV between coverages, with how well the hole heals. Of about 1,600 whose remaining atoms another calculation also reached, a fifth were over 10% lower with the rest in its lowest known form. RPBE's removal energies can be far below the others'. In one test each on Si, TiN and HfO₂, relaxing the slabs in RPBE at its own volume raised them by 1, 5 and 19% (up to 0.65 eV), which closed under a fifth of that difference. A second search, twice as hard and from another seed, ended over 0.05 eV a cell above or below the first in 3 of 78 plain overlayers, and in 33 of 76 rebuilt layers. Those 33 differed by a median 3% of the mean reaction energy (0.04 eV), and four by over 10%. On the same structures and one k-point, VASP differed from our DFT code by a mean 0.7% in both 173 reaction energies (0.01 eV) and 100 removal energies (0.03 eV). Lower structures can still have been missed. A rebuilt layer's shift of levels depends on the structure that its search ended in, which all the methods share. In 76 such layers a second search moved it by a mean 22% (0.24 eV) in r²SCAN+rVV10, and by up to 2 eV, with a change of sign. It moved 78 plain overlayers' shifts by a mean 4%, and seven of those by 0.05 to 0.5 eV. ", "doubts": ["Some of these results are doubtful; see the notes after them."], "lowest_structure_in_r²SCAN+rVV10": "Back bonds broken in the cell: 2. Added atoms that lie beneath a neighbour: 0.", "reaction_energies_eV (negative is downhill)": [{"reaction": "1/2 O₂(g) → O(surface)", "mean_from_the_starting_surface": {"r²SCAN+rVV10": -3.04, "RPBE": -2.67, "rev-vdW-DF2": -2.83}, "methods_on_its_sign": "they agree", "mean_from_1_to_2_in_the_cell": {"r²SCAN+rVV10": -3.04, "RPBE": -2.71, "rev-vdW-DF2": -2.87}}, {"reaction": "O(g) → O(surface)", "mean_from_the_starting_surface": {"r²SCAN+rVV10": -5.88, "RPBE": -5.56, "rev-vdW-DF2": -5.91}, "methods_on_its_sign": "they agree"}, {"reaction": "H₂O(g) → O(surface) + H₂(g)", "mean_from_the_starting_surface": {"r²SCAN+rVV10": -0.56, "RPBE": -0.3, "rev-vdW-DF2": -0.41}, "methods_on_its_sign": "they agree"}], "taking_off_an_atom": {"about": "The energy to take one atom of the surface into the gas, alone or with ligands from within 5 Å. PET-MAD-S ranked up to 12 unlike atoms that have enough within that reach, mostly with only their own and the nearest others, and DFT relaxed what the easiest of those left behind. That had no further search, so each value is an upper bound on its reaction's energy in this cell. A lone atom was taken from a modified site. Bonds and moves are net changes, since a like atom can drop into the hole. Only these products were tried.", "from_this_surface": [{"leaves_as": "VO(g)", "its_unpaired_electrons_in_r²SCAN+rVV10": 3, "energy_eV": {"r²SCAN+rVV10": 6.63, "RPBE": 5.07, "rev-vdW-DF2": 6.25}, "methods_on_the_sign": "they agree", "bonds_cut": {"V–N": 4}, "its_ligands": "It had 1 of its 1 ligand already.", "atoms_tried": 3, "largest_move_of_the_rest_Å": 0.19, "doubts": ["Some of these results are doubtful; see the notes after them."], "notes_on_the_results": {"doubts": ["It's magnetic in r²SCAN+rVV10 (33.1 μB over all atoms) but hardly or not at all in rev-vdW-DF2, so that may be r²SCAN's known excess of magnetism.", "In r²SCAN+rVV10 the program warned of: unconfirmed state.", "In RPBE the program warned of: unconfirmed state.", "In rev-vdW-DF2 the program warned of: unconfirmed state."]}}, {"leaves_as": "VO₂(g)", "its_unpaired_electrons_in_r²SCAN+rVV10": 1, "energy_eV": {"r²SCAN+rVV10": 6.58, "RPBE": 4.83, "rev-vdW-DF2": 5.96}, "methods_on_the_sign": "they agree", "bonds_cut": {"V–N": 5, "V–O": 2}, "net_bonds_gained_by_the_rest": {"V–N": 2}, "its_ligands": "It had none of its 2 ligands, and took 2 from other atoms.", "atoms_tried": 3, "largest_move_of_the_rest_Å": 0.66, "doubts": ["Some of these results are doubtful; see the notes after them."], "notes_on_the_results": {"doubts": ["It's magnetic in r²SCAN+rVV10 (33.9 μB over all atoms) but hardly or not at all in rev-vdW-DF2, so that may be r²SCAN's known excess of magnetism.", "In r²SCAN+rVV10 the program warned of: unconfirmed state.", "In RPBE the program warned of: unconfirmed state.", "In rev-vdW-DF2 the program warned of: unconfirmed state."]}}, {"leaves_as": "NO(g)", "its_unpaired_electrons_in_r²SCAN+rVV10": 1, "energy_eV": {"r²SCAN+rVV10": 6.14, "RPBE": 4.67, "rev-vdW-DF2": 5.46}, "methods_on_the_sign": "they agree", "bonds_cut": {"V–N": 5, "V–O": 1}, "net_bonds_gained_by_the_rest": {"V–N": 1}, "its_ligands": "It had none of its 1 ligand, and took 1 from other atoms.", "atoms_tried": 2, "largest_move_of_the_rest_Å": 0.6, "doubts": ["Some of these results are doubtful; see the notes after them."], "with_the_rest_in_its_lowest_known_form": {"about": "Another calculation reached a lower structure of the remaining atoms, as the surface with N replaced by O (1 in the cell). Getting there from this one may take several hops, which weren't calculated, or only another order of the spins.", "energy_eV": {"r²SCAN+rVV10": 4.68, "RPBE": 4.05, "rev-vdW-DF2": 4.35}, "doubts": ["Some of these results are doubtful; see the notes after them."], "notes_on_the_results": {"doubts": ["It's magnetic in r²SCAN+rVV10 (36.9 μB over all atoms) but hardly or not at all in rev-vdW-DF2, so that may be r²SCAN's known excess of magnetism.", "In r²SCAN+rVV10 the program warned of: unconfirmed state.", "In RPBE the program warned of: unconfirmed state.", "In rev-vdW-DF2 the program warned of: unconfirmed state."]}}, "notes_on_the_results": {"doubts": ["It's magnetic in r²SCAN+rVV10 (34.0 μB over all atoms) but hardly or not at all in rev-vdW-DF2, so that may be r²SCAN's known excess of magnetism.", "In r²SCAN+rVV10 the program warned of: unconfirmed state.", "In RPBE the program warned of: unconfirmed state.", "In rev-vdW-DF2 the program warned of: unconfirmed state."]}}], "from_the_starting_surface": [{"leaves_as": "V(g)", "its_unpaired_electrons_in_r²SCAN+rVV10": 5, "energy_eV": {"r²SCAN+rVV10": 7.63, "RPBE": 6.79, "rev-vdW-DF2": 8.02}, "methods_on_the_sign": "they agree", "bonds_cut": {"V–N": 5}, "atoms_tried": 1, "largest_move_of_the_rest_Å": 0.19, "doubts": ["Some of these results are doubtful; see the notes after them."], "with_the_rest_in_its_lowest_known_form": {"about": "Another calculation reached a lower structure of the remaining atoms, by taking VBr₄ off the surface with added Br (4 in the cell). Getting there from this one may take several hops, which weren't calculated, or only another order of the spins.", "energy_eV": {"r²SCAN+rVV10": 7.47, "RPBE": 6.84, "rev-vdW-DF2": 8.05}, "doubts": ["Some of these results are doubtful; see the notes after them."], "notes_on_the_results": {"doubts": ["It's magnetic in r²SCAN+rVV10 (34.9 μB over all atoms) but hardly or not at all in rev-vdW-DF2, so that may be r²SCAN's known excess of magnetism.", "In r²SCAN+rVV10 the program warned of: unconfirmed state.", "In RPBE the program warned of: unconfirmed state.", "In rev-vdW-DF2 the program warned of: unconfirmed state."]}}, "notes_on_the_results": {"doubts": ["It's magnetic in r²SCAN+rVV10 (34.2 μB over all atoms) but hardly or not at all in rev-vdW-DF2, so that may be r²SCAN's known excess of magnetism.", "In r²SCAN+rVV10 the program warned of: unconfirmed state.", "In RPBE the program warned of: unconfirmed state.", "In rev-vdW-DF2 the program warned of: unconfirmed state."]}}]}, "the_modified_layer": {"about": "All in r²SCAN+rVV10, as means over each group. For the surface's own atoms, two numbers are the values before and after the modification. Bonds are judged by distance. A back bond joins two of the starting surface's atoms, other than H and terminal groups, and counts as broken once it's 25% longer or another atom has gone into it. ICOHP (more negative for a stronger covalent bond, and not a bond energy) and the bond order ICOBI come from our DFT code's own, still provisional projection, and compare only between bonds of the same elements. Bader's charges are left out where their basins are in doubt. Löwdin's depend on the projection, and show only trends.", "added_atoms": [{"atoms": "2 O, bonded to 1 V", "height_over_those_Å": 1.57, "Bader_charge_e": -0.74, "Löwdin_charge_e": -0.38, "O–V": {"length_Å": 1.569, "ICOHP_eV": -11.3, "ICOBI": 2.15}}], "lowest_and_highest_added_atom_over_the_starting_top_Å": [2.02, 2.02], "mean_distance_to_the_nearest_like_added_atom_Å": {"O": 4.09}, "the_surface's_atoms": [{"atoms": "2 V, bonded to 1 O of the added atoms", "rise_Å": 0.66, "Bader_charge_e": [1.71, 1.99], "change_of_Löwdin_charge_e": 0.17, "size_of_the_Hirshfeld_moment_μB": [0.84, 0.27], "back_bonds_an_atom": {"before": 5.0, "kept": 4.0, "broken": 1.0}, "kept_back_bonds": {"to": "N", "length_Å": [2.056, 2.089], "ICOHP_eV": [-3.44, -3.04], "ICOBI": [0.549, 0.486]}}], "broken_back_bonds_in_the_cell": 2, "the_cell's_net_and_summed_absolute_moments_μB": {"before": [5.45, 36.8], "after": [5.96, 35.3], "note": "19.2 of that last sum lies on the held atoms at the slab's back, and not in the modified layer."}}, "levels_eV": {"work_function_before_and_after": {"r²SCAN+rVV10": [3.64, 5.03], "RPBE": [3.5, 4.8], "rev-vdW-DF2": [4.04, 5.25]}, "its_change": {"r²SCAN+rVV10": 1.38, "RPBE": 1.3, "rev-vdW-DF2": 1.21}}, "other_structures": {"others_that_r²SCAN+rVV10_relaxed_to_within_0.01_to_0.2_eV_a_cell": 1}, "structure": {"about": "Relaxed in r²SCAN+rVV10, in Cartesian Å, and without its 32 deepest atoms.", "cell": [[8.183, 0.0, 0.0], [0.0, 8.183, 0.0], [0.0, 0.0, 26.0]], "added": ["O 4.09 4.09 10.36", "O 8.18 4.09 10.36"], "others": ["V 4.09 4.10 8.80", "V 8.18 4.09 8.80", "N 2.05 8.17 8.35", "N 6.14 0.01 8.35", "N 4.11 2.09 8.28", "N 0.02 6.09 8.28", "N 8.16 2.09 8.28", "N 4.07 6.09 8.28", "N 2.04 4.11 8.27", "N 6.14 4.07 8.27", "V 8.18 0.00 8.18", "V 4.09 8.18 8.18", "V 6.14 6.12 8.17", "V 2.05 2.06 8.17", "V 6.14 2.09 8.10", "V 2.04 6.09 8.10", "V 4.07 2.11 6.22", "V 8.16 6.08 6.22", "V 0.02 2.11 6.22", "V 6.14 4.11 6.22", "V 2.05 4.07 6.22", "V 4.11 6.08 6.22", "V 6.14 8.15 6.21", "V 2.05 0.03 6.21", "N 6.14 2.05 6.20", "N 2.04 6.13 6.20", "N 0.00 0.00 6.20", "N 4.09 8.18 6.20", "N 6.14 6.13 6.17", "N 2.05 2.05 6.17", "N 4.09 4.09 6.16", "N 8.18 4.09 6.16"]}, "notes_on_the_results": {"doubts": ["It's magnetic in r²SCAN+rVV10 (35.3 μB over all atoms) but hardly or not at all in rev-vdW-DF2, so that may be r²SCAN's known excess of magnetism.", "In r²SCAN+rVV10 the program warned of: unconfirmed state.", "In RPBE the program warned of: unconfirmed state.", "In rev-vdW-DF2 the program warned of: unconfirmed state.", "Of the starting surface: It's magnetic in r²SCAN+rVV10 (36.8 μB over all atoms) but hardly or not at all in rev-vdW-DF2, so that may be r²SCAN's known excess of magnetism.", "Of the starting surface: In r²SCAN+rVV10 the program warned of: unconfirmed state.", "Of the starting surface: In RPBE the program warned of: unconfirmed state.", "Of the starting surface: In rev-vdW-DF2 the program warned of: unconfirmed state."]}, "run_times": ["r²SCAN+rVV10 relaxation of the starting surface in our DFT code, with other functionals' single points (64 atoms): 5,488 s on 16 vCPUs (AMD EPYC).", "r²SCAN+rVV10 relaxations of a gas in our DFT code, with other functionals' single points, 8 runs (1 to 3 atoms): 29 to 3,866 s each on 8 vCPUs (AMD EPYC, AMD EPYC 9755).", "relaxations with the treatment undone, on the learned potential PET-MAD-S (1.6): 74 s on 32 vCPUs (AMD EPYC 9755).", "r²SCAN+rVV10 relaxations of the surfaces that products leave behind, in our DFT code, with other functionals' single points, 2 runs (63 to 64 atoms): 2,286 to 14,160 s each on 32 vCPUs (AMD EPYC, Intel Xeon 6975P-C).", "basin hopping on the learned potentials PET-MAD-XS and PET-MAD-S (1.6), 2 runs (66 atoms): 655 to 931 s each on 16 vCPUs (AMD EPYC).", "r²SCAN+rVV10 relaxations of a coverage's candidates in our DFT code, with other functionals' single points (66 atoms): 8,458 s on 32 vCPUs (AMD EPYC 9755).", "relaxations with a learned potential, and not DFT (66 atoms): 1 s on one shared H100.", "a look for atoms to remove, on the learned potential PET-MAD-S (1.6): 28 s on 32 vCPUs (AMD EPYC 9755)."]}